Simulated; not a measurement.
{"formula": "Li3BN2", "space_group": "P2_1/c", "property": "point defect", "of": {"defect": "Mg on Li's site", "site": ["Li", "4e", 0.2428, 0.2078, 0.3136]}, "method": {"name": "HSE06 supercell at one k-point, with the atoms held where r²SCAN left them after a search in PBEsol, and corrected for its size", "program": "VASP 6.6.1, with our DFT code for the band gap and the permittivities, and pydefect 0.10.1 for the correction"}, "notes": ["This Mg has its usual valence at a charge of +1, so at −1 the last electrons may be trapped on the host's atoms beside it, or lie in its own 3s shell. Only the nearest neighbours are listed, so longer bonds may be left out.", "The remaining notes are on the crystal's structure and ground state.", "The gap in r²SCAN is typically 20 to 30% too narrow, by our tests."], "caution": "Some of these results are doubtful; see the notes after them.", "values": {"host_band_gap_eV": 4.7, "stable_charges": null, "transition_levels": [{"charges": "+1/-1", "above_valence_band_eV": null, "below_conduction_band_eV": null}]}, "structure": {"cell": {"a": 5.105, "b": 7.039, "c": 6.722, "beta": 112.85}, "sites": [["Li", "4e", 0.2428, 0.2078, 0.3136], ["Li", "4e", 0.2487, 0.5126, 0.1247], ["Li", "4e", 0.2503, 0.5167, 0.5012], ["B", "4e", 0.2851, 0.6803, 0.8239], ["N", "4e", 0.0652, 0.5618, 0.7813], ["N", "4e", 0.4938, 0.2032, 0.1338]], "relaxed_in": "r²SCAN", "starting_structure": "a calculated one from the Materials Project"}, "ground_state": {"method": "r²SCAN", "program": "our DFT code", "energy_above_hull_meV_per_atom": 0, "magnetic_order": "none"}, "notes_on_the_results": {"notes": ["Charges from +1 to −1 were calculated, in a supercell of 96 atoms whose images lie 9.7 Å apart. There, at one mean-value k-point, away from Γ, VASP relaxed 13 defect structures with PBEsol, and then, with r²SCAN, the best at each charge that the defect held. A relaxation stops, often at its first step in the second functional, once it is predicted to gain under 4 meV more in the first or 8 meV in the second, and that gain is counted. One that runs out of steps may have up to 50 meV left. The size correction (after Kumagai and Oba) uses a static permittivity of 7.7 to 11.2 by axis. Of three sites it is on the one that is lowest at a charge of +1, by 0.27 and 0.28 eV in PBEsol. Its other charges were started only there, and on another site its levels may differ.", "VASP then ran HSE06 on two of the defect's structures and on the perfect cell, with the atoms held. Those are the states that were stable in r²SCAN or might become so, and the hybrid hasn't tested any other charge. The valence-band top is the perfect cell's highest level, moved by r²SCAN's step from its k-point to the true top, and the gap of 4.7 eV is HSE06's by our DFT code.", "The study in r²SCAN has these doubts. At a charge of −1, but for the move of the conduction-band bottom to HSE06's, electrons are bound hardly more deeply than in the perfect crystal, if at all, and may lie on the host. So that charge isn't counted. Whether a charge more negative than 0 is stable isn't known, since that turns on an energy that this method can't give. The hybrid ran only on its structures, so a level beside a charge of −1 isn't settled here either.", "As the Fermi level rises through the gap, the defect's charge seems to go from +1 to −1. (+1/−1) isn't settled: at a charge of 0, the search for a trapped electron found only one that has at most a quarter of its orbital on any one atom, and whose depth this method can't give. Such a carrier can still be a small polaron that one atom shares with its neighbours. By r²SCAN or r²SCAN+rVV10, with the self-interaction taken out, most that we examined had over two thirds of their orbital on seven atoms. Whatever that state's energy, the charges +1 and −1 cross 3.99 eV above the valence-band top and 0.72 eV below the conduction-band bottom, so the donor level is at least that deep. The charge of −1 may not be stable at all, since the state at a charge of 0 may lie lower.", "Counting from the valence-band top, the study from r²SCAN's energies, in the same gap, has (+1/−1) unsettled at 4.05 eV. Not all of that study's levels are settled.", "At a charge of +1, it has 4 N at 2.06 to 2.10 Å and 2 Li at 2.61 to 2.65 Å, where Li had 4 N at 2.08 to 2.17 Å and 2 Li at 2.50 Å. At a charge of −1, it has 4 N at 2.05 to 2.20 Å, 2 B at 2.34 Å and 2 Li at 2.62 to 2.65 Å, where Li had 4 N at 2.08 to 2.17 Å and 2 Li at 2.50 Å.", "HSE06 often makes so wide a gap too narrow, by a few tenths of an eV or, in the widest, by over 2 eV, so levels may lie further from one edge or both than is given, and one just inside the true gap may be missed."], "on_the_method": {"known_error": "Twenty donors' levels were 0.13 eV from measured ones on average, but the eight deeper than 0.1 eV were 0.3 off and the worst 1.2."}}, "run_times": {"this_property": ["Our DFT code, r²SCAN single point (24 atoms, 48 k-points): 10 s on 4 vCPUs (Intel Xeon).", "Our DFT code, HSE06 single point with band energies (24 atoms, 24 k-points, bands at 3 k-points): 40 s on 16 vCPUs (AMD EPYC).", "Our DFT code, r²SCAN single point with band energies (24 atoms, 90 k-points, bands at 4 k-points): 18 s on 4 vCPUs (AMD EPYC).", "Our DFT code, r²SCAN DFPT Γ-point phonons, permittivity and Born charges with their ground state (24 atoms, 48 k-points, further k-points of its own for the field's response): 36 s on 16 vCPUs (AMD EPYC).", "pydefect, finite-size charge corrections, 22 runs: 2 to 4 s each on 4 vCPUs, summing to 51 s.", "Its runs, timed or not, include those on the perfect crystal, and the semilocal search for the defect's structures."]}}